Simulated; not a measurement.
{"formula": "CrAsO4", "space_group": "Cmmm", "property": "dielectric response", "method": {"name": "r²SCAN+U (U = 1 eV on Cr) finite displacements for the vibrations and the Born charges, by forces and Berry phases, and HSE06 perturbation theory for the electronic permittivity, at 0 K, in its magnetic order", "program": "dft", "known_error": "In our tests of this method on magnetic insulators in which HSE06 gave a value, most of them with a U, the electronic permittivity was typically 5% from the measured one (12 crystals, whose mean errors reached 10%), and the static one typically 7% (15, many measured at room temperature, whose mean errors reached 21%)."}, "notes": ["Perturbation theory here doesn't take r²SCAN with spin, so the electronic permittivity is HSE06's, on the same structure.", "The indices and the reflectance, at normal incidence, hold well below the gap and above the vibrations, and the polarisability is by Clausius and Mossotti's relation. A single permittivity is a mean over directions, and the single index and the reflectance follow from the mean electronic permittivity. The principal indices are listed lowest first, and the birefringence is their spread.", "Tensors have x along a and y in the plane of a and b, and a Born tensor is that of the atom at its site's listed position, with a row for each direction of the field. An element's sites are numbered in the structure's order.", "The listed frequencies are harmonic, at Γ and transverse, with each degenerate set given once. Stability away from Γ wasn't calculated.", "The remaining notes are on the crystal's structure and ground state.", "In our tests on oxides, the gap in r²SCAN with a U missed measured ones by 0.5 eV on average, and was about as often too wide as too narrow.", "r²SCAN+U can choose the wrong magnetic order, or give one to a crystal that really has none."], "structure": {"cell": {"a": 6.166, "b": 6.41, "c": 2.89}, "sites": [["Cr", "2a", 0, 0, 0], ["As", "2c", 0.5, 0, 0.5], ["O", "4h", 0.21, 0, 0.5], ["O", "4i", 0, 0.3134, 0]], "relaxed_in": "r²SCAN+U (U = 1 eV on Cr)", "starting_structure": "a calculated one from the Alexandria database"}, "values": {"static_permittivity": 12.0, "electronic_permittivity": 4.58, "ionic_permittivity": 7.46, "refractive_index": 2.14, "principal_refractive_indices": [2.04, 2.147, 2.23], "birefringence": 0.19, "reflectance_below_the_gap": 0.132, "electronic_polarisability_Å3_per_formula_unit": 7.42, "static_permittivity_tensor": [[10.9, 0, 0], [0, 11.0, 0], [0, 0, 14.2]], "electronic_permittivity_tensor": [[4.61, 0, 0], [0, 4.16, 0], [0, 0, 4.97]], "born_charges_e": [{"site": "Cr", "mean": 3.32, "tensor": [[2.67, 0, 0], [0, 3.61, 0], [0, 0, 3.67]]}, {"site": "As", "mean": 5.05, "tensor": [[5.61, 0, 0], [0, 4.01, 0], [0, 0, 5.54]]}, {"site": "O1", "mean": -2.06, "tensor": [[-2.85, 0, 0], [0, -1.06, 0], [0, 0, -2.28]]}, {"site": "O2", "mean": -2.12, "tensor": [[-1.29, 0, 0], [0, -2.75, 0], [0, 0, -2.33]]}], "infrared_active_frequencies_cm-1": [215, 318, 362, 375, 448, 487, 594, 663, 715], "permittivity_that_each_adds": [1.03, 1.38, 1.11, 0.05, 0.45, 1.86, 0.85, 0.19, 0.54], "other_optical_frequencies_cm-1": [136, 458, 475, 576, 706, 817], "highest_polar_longitudinal_frequency_cm-1": 867}, "ground_state": {"method": "r²SCAN+U", "program": "dft", "energy_above_hull_meV_per_atom": 22, "magnetic_order": "antiferromagnetic"}, "notes_on_the_results": {"notes": ["Of the 7.46 that the ions add to the mean permittivity, 1.86 comes from the vibration at 487 cm⁻¹ (kinetic energy 72% O and 20% Cr), 1.38 from that at 318 cm⁻¹ (67% O and 32% Cr) and 1.11 from that at 362 cm⁻¹ (68% O and 31% Cr). The lowest vibration that adds 0.1 or more is at 215 cm⁻¹ (52% As and 38% Cr), and adds 1.03. The polar vibrations' mean frequency, weighted by what each adds and taken over inverse squares, is 356 cm⁻¹.", "The lowest optical vibration's kinetic energy is 100% O, and the highest one's 100% O.", "The structure's symmetry forbids piezoelectricity.", "For comparison, the crystal was relaxed again and calculated wholly in PBEsol, with a U of 2.8 eV on Cr. Its volume there is 0.3% larger. Its gap on the k-mesh is then 1.22 eV. That gives a mean electronic permittivity of 5.64 and a static one of 13.2, with the lowest vibration at 120 cm⁻¹. That relaxation, and any run in PBEsol with phonons or Berry phases, count in this record's times, but not in its values.", "The remaining notes are on the crystal's structure and ground state.", "The crystal lies 22 meV per atom above another structure of this formula, one from our own calculations in space group Pbcn."]}, "run_times": {"this_property": ["r²SCAN+U finite-difference Γ-point phonons with their ground state (12 atoms, 144 k-points, spin-polarised): 83 s on 16 vCPUs (Intel Xeon).", "r²SCAN+U single point with Berry-phase polarisation, 4 runs (12 atoms, 245 k-points, spin-polarised): 16 to 32 s each on 4 vCPUs (Intel Xeon), summing to 1.8 min.", "r²SCAN+U single point with Berry-phase polarisation, 7 runs (12 atoms, 245 k-points, spin-polarised): 12 to 22 s each on 16 vCPUs (Intel Xeon), summing to 2.0 min.", "HSE06 single point (12 atoms, 36 k-points, spin-polarised): 13 s on 16 vCPUs (Intel Xeon).", "HSE06 DFPT permittivity and Born charges with their ground state (12 atoms, 36 k-points, further k-points of its own for the field's response, spin-polarised): 57 s on 16 vCPUs (AMD EPYC).", "PBEsol+U single point, 2 runs (12 atoms, spin-polarised): 12 s (96 k-points) and 18 s (360 k-points) on 4 vCPUs (Intel Xeon).", "PBEsol+U relaxation (12 atoms, 96 k-points, spin-polarised, 6 steps): 28 s on 4 vCPUs (Intel Xeon).", "PBEsol+U single point with band energies (12 atoms, 360 k-points, bands at 109 k-points, spin-polarised): 4 s on 16 vCPUs (AMD EPYC).", "PBEsol+U single point with band energies, 2 runs (12 atoms, 360 k-points, spin-polarised): 20 s (bands at 15 k-points) and 24 s (bands at 7 k-points) on 4 vCPUs (Intel Xeon).", "PBEsol+U DFPT Γ-point phonons, permittivity and Born charges with their ground state (12 atoms, 192 k-points, further k-points of its own for the field's response, spin-polarised): 52 s on 16 vCPUs (Intel Xeon).", "Together these used 1.7 vCPU-hours."]}}